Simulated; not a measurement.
{"formula": "MnInO3", "space_group": "P6_3/mmc", "property": "relaxed structure and formation energy", "method": {"name": "r²SCAN+U (U = 1.7 eV on Mn)", "program": "dft", "known_error": "On oxides and halides with a U in our tests, it missed measured formation enthalpies by 0.03 eV per atom and volumes by 1% on average. Its competing phases and elements may have used any of our builds. Put on one zero, their energies agreed within 0.13 meV per atom in nine of ten, but about one magnetic run in fifty ended in another state."}, "notes": ["A learned potential took the relaxation's first steps, and DFT finished it. No distortion of lower symmetry was looked for, except any that an order of spins or orbitals brings, so the crystal may be unstable against one.", "The hull is built from a list of measured and predicted phases of these elements, in the same method. Most of those were relaxed by a learned potential and then loosely by DFT, which in a few left the potential's cell as it was.", "The energies of the metals with a U, and of O₂, F₂ and Cl₂, each have a shift that is fitted to measured formation enthalpies.", "A label such as O1 counts that element's sites, in the structure's order.", "The formation energy is relative to Mn's fitted energy, tetragonal In and O₂'s fitted energy.", "A real form can lie above another if it is made at high pressure or temperature. DFT can also misrank two forms, as r²SCAN puts rutile above anatase, and hcp Co above bcc.", "Its gap is called direct or indirect in the zone of the magnetic cell, which is twice as large as the crystal's primitive cell and folds its bands.", "In our tests on oxides, the gap in r²SCAN with a U missed measured ones by 0.5 eV on average, and was about as often too wide as too narrow.", "r²SCAN+U can choose the wrong magnetic order, or give one to a crystal that really has none."], "caution": "Some of these results are doubtful; see the notes after them.", "structure": {"cell": {"a": 3.403, "c": 11.599}, "sites": [["Mn", "2c", "1/3", "2/3", 0.25], ["In", "2a", 0, 0, 0], ["O", "2b", 0, 0, 0.25], ["O", "4f", "1/3", "2/3", 0.0852]], "relaxed_in": "r²SCAN+U (U = 1.7 eV on Mn)", "before_relaxation": {"source": "a calculated one from the Materials Project", "space_group": "P6_3/mmc", "cell": {"a": 3.462, "c": 11.825}, "sites": [["Mn", "2c", "1/3", "2/3", 0.25], ["In", "2a", 0, 0, 0], ["O", "2b", 0, 0, 0.25], ["O", "4f", "1/3", "2/3", 0.0845]]}}, "values": {"formation_energy_eV_per_atom": -1.971, "energy_above_hull_meV_per_atom": 7, "band_gap_eV": 0.75, "gap_is_direct": false, "least_direct_gap_eV": 0.99, "density_g_per_cm3": 6.22, "volume_Å3_per_atom": 11.63, "magnetic_order": "antiferromagnetic", "kind_of_order_is_decided_in_this_method": false, "net_moment_μB_per_formula_unit": 0.0, "dimensions_of_bonding": 3, "is_polar": false, "nearest_neighbours_Å": {"Mn–O": 1.91, "In–O": 2.2}, "neighbours": {"Mn": "5 O (2 at 1.91 and 3 at 1.96 Å) [MnO₅ trigonal bipyramid]", "In": "6 O at 2.20 Å [InO₆ octahedron, angles 79 to 101°; 2 more O at 2.90 Å]", "O1": "3 Mn at 1.96 Å", "O2": "1 Mn at 1.91 Å and 3 In at 2.20 Å"}, "shortest_distances_of_other_pairs_Å": {"Mn–Mn": 3.4, "In–In": 3.4, "Mn–In": 3.5}, "lowest_mixture_of_other_formulas": [{"formula": "In2O3", "space_group": "Ia-3", "share_of_atoms": 0.5, "formation_energy_eV_per_atom": -1.94, "structure_is_from": "the Materials Project"}, {"formula": "Mn2O3", "space_group": "Pbca", "share_of_atoms": 0.5, "formation_energy_eV_per_atom": -2.018, "structure_is_from": "the Materials Project"}], "energy_above_that_mixture_meV_per_atom": 7}, "notes_on_the_results": {"notes": ["Through its 5 O, Mn shares corners with 6 Mn (Mn–O–Mn 120°) and 6 In. Through its 6 O, In shares edges with 6 In, and corners with 6 Mn.", "Another structure of this formula, one from the Materials Project in space group P6_3cm, lies 6 meV per atom below the crystal. That structure has a formation energy of −1.978 eV per atom and 11.7 Å³ per atom, and is listed with 30 atoms in its primitive cell. On its own mesh of k-points, that structure's gap is 1.1 eV in r²SCAN+U (a full calculation may find another magnetic order, and a gap that differs by about 1 eV). The Materials Project or the COD lists a sample in that space group.", "The relaxed crystal is itself among the listed phases, one from the Materials Project, and the Materials Project or the COD lists a sample in its space group.", "The magnetic order is undecided, since the states that were compared may fill their orbitals differently.", "In rougher runs, whose k-points may differ, another magnetic order lies only 1.0 meV per Mn below the one that is given, and has a gap in r²SCAN+U that is about 0.4 eV wider.", "In its magnetic order, a distortion strains the crystal by up to 0.6%, which is averaged out in the structure that is given.", "Occupations of the d shells' natural orbitals, out of 1 for each spin, with U = 1.7 eV on Mn: Mn, majority 0.99 × 2, 0.98 × 2, 0.44 and minority 0.25, 0.13, 0.12, 0.08 × 2.", "The electrons with a U may settle in several states, and this is the lowest that a search found in this cell."]}, "run_times": {"relaxation_and_ground_state": ["r²SCAN+U single point, 8 runs (spin-polarised): from 4 s to 12 s (both of those: 10 atoms, 98 k-points) on 4 vCPUs (AMD EPYC), summing to 69 s.", "r²SCAN+U single point, 10 runs (spin-polarised): from 5 s (20 atoms, 200 k-points, light settings) to 30 s (40 atoms, 144 k-points) on 16 vCPUs (AMD EPYC), summing to 2.0 min.", "r²SCAN+U search for the lowest filling of the orbitals, 2 runs (spin-polarised, light settings): 8 s (10 atoms, 50 k-points) and 8 s (20 atoms, 18 k-points) on 4 vCPUs (AMD EPYC).", "r²SCAN+U relaxation, 3 runs (spin-polarised): from 7 s (10 atoms, 484 k-points, 5 steps) to 17 s (40 atoms, 24 k-points, 6 steps) on 16 vCPUs (AMD EPYC), summing to 37 s.", "r²SCAN+U single point with band energies, 3 runs (20 atoms, 288 k-points, spin-polarised): from 12 s (bands at 15 k-points) to 35 s (bands at 134 k-points) on 16 vCPUs (AMD EPYC), summing to 59 s.", "Together these used 64 vCPU-minutes."]}}